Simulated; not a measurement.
{"formula": "SiO2", "space_group": "P6_222", "property": "band gap under pressure", "method": {"name": "r²SCAN, from cells of slightly less and more volume with the shape and atoms relaxed, at 0 K", "program": "dft", "known_error": "In our tests of r²SCAN on nine mostly stiff crystals without moments, the gap's dE/d ln V was on average 1.0 eV from the measured one and its dE/dP 7 meV per GPa, though a soft crystal's error per GPa can be many times that."}, "notes": ["The remaining notes are on the crystal's structure and ground state.", "A real form can lie above another if it is made at high pressure or temperature. DFT can also misrank two forms, as r²SCAN puts rutile above anatase, and hcp Co above bcc.", "The gap in r²SCAN is typically 20 to 30% too narrow, by our tests."], "caution": "Some of these results are doubtful; see the notes after them.", "values": {"gap_slope_with_pressure_meV_per_GPa": null, "gap_slope_with_log_volume_eV": null, "least_direct_gap_slope_with_log_volume_eV": null, "hydrostatic_bulk_modulus_GPa": 145}, "measured": ["Measured: bulk modulus 54 GPa (high quartz, high-temperature phase)."], "structure": {"cell": {"a": 5.06, "c": 5.54}, "sites": [["Si", "3c", 0.5, 0, 0], ["O", "6j", 0.2083, 0.4166, 0.5]], "relaxed_in": "r²SCAN", "starting_structure": "a measured one from the Crystallography Open Database"}, "ground_state": {"method": "r²SCAN", "program": "dft", "energy_above_hull_meV_per_atom": 10, "band_gap_eV": 6.29, "magnetic_order": "none"}, "notes_on_the_results": {"notes": ["With 2% less and more volume (steps of 0.02 in ln V), and the shape and atoms relaxed, the pressure changes by +2.95 and −2.84 GPa, which is a bulk modulus of 145 GPa. Each 1% of volume changes a by 0.38% and c by 0.24%.", "The r²SCAN gap changes by +72 meV when squeezed and by −84 meV when stretched. Those make no single slope. The squeezed side alone gives a dE/d ln V of −3.59 eV and the stretched side −4.20, and neither counts as a result.", "The least direct gap changes by +55 meV when squeezed and by −69 meV when stretched. Those make no single slope. The squeezed side alone gives a dE/d ln V of −2.75 eV and the stretched side −3.45, and neither counts as a result.", "A small strain leads to a lower energy, so the structure may be unstable, and these results are for it with its symmetry kept.", "The remaining notes are on the crystal's structure and ground state.", "The crystal lies 10 meV per atom above another structure of this formula, a measured one (COD 9005017) in space group P3_221."]}, "run_times": {"this_property": ["r²SCAN relaxation in a fixed cell, 5 runs (9 atoms, 448 k-points): from 6 s (1 step) to 24 s (3 steps) on 4 vCPUs (AMD EPYC), summing to 63 s.", "r²SCAN single point with band energies, 3 runs (9 atoms, 100 k-points, bands at 29 k-points): 3 to 4 s each on 4 vCPUs (AMD EPYC), summing to 10 s.", "Together these used 4.9 vCPU-minutes."]}}